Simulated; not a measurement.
{"series": "on several surfaces: first WF₆ binds at X–H and loses F as HF; and in this step the grafted group loses F as HF to another X–H", "what_changes": "the surface", "about": "These values are gathered from the members' own records, and the series may have further members that aren't given here. A pair of members is compared in the methods that have both. The methods disagree on it if two put it in opposite orders, each by more than any stated margin, and it's otherwise too close to tell if one is within that margin. Signs are counted likewise. A percentage is null where the mean size is within the margin. Agreement between methods doesn't show that they're right.", "quantities": [{"quantity": "the barrier from the lowest earlier minimum on the surface to the saddle, in eV", "methods_and_checks": ["Plane-wave PAW DFT on slabs in the DFT code, with no zero-point terms. A learned potential proposed the structures, r²SCAN+rVV10 converged them, and any other method is a single point on those. This sort of step missed our check against measurements. Against 4 measured apparent activation energies, of silanes with silica's OH and of water with Al–CH₃, with zero-point terms added, r²SCAN+rVV10 was off by 0.27 eV on average (31% of their mean size), and too low in 2. On the same structures the error was 0.26 eV (30%) in HSE06-D3(BJ), 0.28 eV (33%) in rev-vdW-DF2, 0.48 eV (56%) in RPBE. Of 5 differences over 0.3 eV between those cases, r²SCAN+rVV10 had the right sign in 3, and was off by 0.45 eV (55%) on average. One reference was measured in supercritical CO₂, and one is our slope through two measured rates. No barrier of a metal precursor, or on a nitride, was checked. As a rough test of energies, one molecule's ligand exchanges in r²SCAN+rVV10 released this share of a whole cycle's measured heat, which includes the film's condensation: 72% for Al₂O₃. RPBE has no dispersion term, so can put a state that dispersion binds, as it does a large adsorbed molecule, far too high. The methods' agreement is therefore also counted without it."], "members": [{"member": "amorphous InGaZnO₄ with 6.9 OH per nm²", "note": "It lies at whichever site of one amorphous patch its own search chose, so a difference from another member can be that of their sites.", "r²SCAN+rVV10": 0.91, "HSE06-D3(BJ)": 0.91, "rev-vdW-DF2": 0.81, "RPBE": 0.7, "ωB97M-V": 1.0}, {"member": "amorphous SiO₂ with 4.1 OH per nm²", "note": "Its first exchange was kept to paired silanols, and so may be at another site than that exchange's own record has. It lies at whichever site of one amorphous patch its own search chose, so a difference from another member can be that of their sites.", "r²SCAN+rVV10": 0.9, "HSE06-D3(BJ)": 1.08, "rev-vdW-DF2": 1.01, "RPBE": 1.49, "ωB97M-V": 1.01}, {"member": "hydroxylated α-Al₂O₃(0001), with 15.3 bridging OH per nm²", "r²SCAN+rVV10": 1.21, "HSE06-D3(BJ)": 1.39, "rev-vdW-DF2": 1.3, "RPBE": 1.82, "ωB97M-V": 1.35}, {"member": "α-cristobalite SiO₂(101) with 4.9 single silanols per nm²", "r²SCAN+rVV10": 1.22, "HSE06-D3(BJ)": 1.4, "rev-vdW-DF2": 1.33, "RPBE": 1.87, "ωB97M-V": 1.28}], "agreement": {"margin": 0.03, "all methods but RPBE": {"on_each_member's_sign": {"agree": 4, "disagree": 0}, "on_each_pair's_order": {"agree": 4, "disagree": 0, "too_close_to_tell": 2}}, "all methods": {"on_each_member's_sign": {"agree": 4, "disagree": 0}, "on_each_pair's_order": {"agree": 4, "disagree": 1, "too_close_to_tell": 1}}, "HSE06-D3(BJ) against r²SCAN+rVV10": {"on_each_member's_sign": {"agree": 4, "disagree": 0}, "on_each_pair's_order": {"agree": 4, "disagree": 0, "too_close_to_tell": 2}, "mean_difference": 0.135, "mean_absolute_difference_as_percent_of_the_mean_size": 12.7, "mean_absolute_difference_in_changes_between_members_as_percent_of_their_mean_size": 42.9}, "rev-vdW-DF2 against r²SCAN+rVV10": {"on_each_member's_sign": {"agree": 4, "disagree": 0}, "on_each_pair's_order": {"agree": 4, "disagree": 0, "too_close_to_tell": 2}, "mean_difference": 0.0525, "mean_absolute_difference_as_percent_of_the_mean_size": 9.7, "mean_absolute_difference_in_changes_between_members_as_percent_of_their_mean_size": 51.6}, "ωB97M-V against r²SCAN+rVV10": {"on_each_member's_sign": {"agree": 4, "disagree": 0}, "on_each_pair's_order": {"agree": 4, "disagree": 0, "too_close_to_tell": 2}, "mean_difference": 0.1, "mean_absolute_difference_as_percent_of_the_mean_size": 9.4, "mean_absolute_difference_in_changes_between_members_as_percent_of_their_mean_size": 20.6}, "RPBE against r²SCAN+rVV10": {"on_each_member's_sign": {"agree": 4, "disagree": 0}, "on_each_pair's_order": {"agree": 4, "disagree": 0, "too_close_to_tell": 2}, "mean_difference": 0.41, "mean_absolute_difference_as_percent_of_the_mean_size": 48.6, "mean_absolute_difference_in_changes_between_members_as_percent_of_their_mean_size": 206.3}}}, {"quantity": "the largest rise on the whole way from the reactants to the products, any desorption included, in eV", "methods_and_checks": ["Plane-wave PAW DFT on slabs in the DFT code, with no zero-point terms. A learned potential proposed the structures, r²SCAN+rVV10 converged them, and any other method is a single point on those. This sort of step missed our check against measurements. Against 4 measured apparent activation energies, of silanes with silica's OH and of water with Al–CH₃, with zero-point terms added, r²SCAN+rVV10 was off by 0.27 eV on average (31% of their mean size), and too low in 2. On the same structures the error was 0.26 eV (30%) in HSE06-D3(BJ), 0.28 eV (33%) in rev-vdW-DF2, 0.48 eV (56%) in RPBE. Of 5 differences over 0.3 eV between those cases, r²SCAN+rVV10 had the right sign in 3, and was off by 0.45 eV (55%) on average. One reference was measured in supercritical CO₂, and one is our slope through two measured rates. No barrier of a metal precursor, or on a nitride, was checked. As a rough test of energies, one molecule's ligand exchanges in r²SCAN+rVV10 released this share of a whole cycle's measured heat, which includes the film's condensation: 72% for Al₂O₃. RPBE has no dispersion term, so can put a state that dispersion binds, as it does a large adsorbed molecule, far too high. The methods' agreement is therefore also counted without it."], "members": [{"member": "amorphous InGaZnO₄ with 6.9 OH per nm²", "note": "It lies at whichever site of one amorphous patch its own search chose, so a difference from another member can be that of their sites.", "r²SCAN+rVV10": 0.91, "HSE06-D3(BJ)": 0.91, "rev-vdW-DF2": 0.81, "RPBE": 0.7, "ωB97M-V": 1.0}, {"member": "amorphous SiO₂ with 4.1 OH per nm²", "note": "Its first exchange was kept to paired silanols, and so may be at another site than that exchange's own record has. It lies at whichever site of one amorphous patch its own search chose, so a difference from another member can be that of their sites.", "r²SCAN+rVV10": 0.9, "HSE06-D3(BJ)": 1.08, "rev-vdW-DF2": 1.01, "RPBE": 1.49, "ωB97M-V": 1.01}, {"member": "hydroxylated α-Al₂O₃(0001), with 15.3 bridging OH per nm²", "r²SCAN+rVV10": 1.21, "HSE06-D3(BJ)": 1.39, "rev-vdW-DF2": 1.3, "RPBE": 1.82, "ωB97M-V": 1.35}, {"member": "α-cristobalite SiO₂(101) with 4.9 single silanols per nm²", "r²SCAN+rVV10": 1.22, "HSE06-D3(BJ)": 1.4, "rev-vdW-DF2": 1.33, "RPBE": 1.87, "ωB97M-V": 1.28}], "agreement": {"margin": 0.03, "all methods but RPBE": {"on_each_member's_sign": {"agree": 4, "disagree": 0}, "on_each_pair's_order": {"agree": 4, "disagree": 0, "too_close_to_tell": 2}}, "all methods": {"on_each_member's_sign": {"agree": 4, "disagree": 0}, "on_each_pair's_order": {"agree": 4, "disagree": 1, "too_close_to_tell": 1}}, "HSE06-D3(BJ) against r²SCAN+rVV10": {"on_each_member's_sign": {"agree": 4, "disagree": 0}, "on_each_pair's_order": {"agree": 4, "disagree": 0, "too_close_to_tell": 2}, "mean_difference": 0.135, "mean_absolute_difference_as_percent_of_the_mean_size": 12.7, "mean_absolute_difference_in_changes_between_members_as_percent_of_their_mean_size": 42.9}, "rev-vdW-DF2 against r²SCAN+rVV10": {"on_each_member's_sign": {"agree": 4, "disagree": 0}, "on_each_pair's_order": {"agree": 4, "disagree": 0, "too_close_to_tell": 2}, "mean_difference": 0.0525, "mean_absolute_difference_as_percent_of_the_mean_size": 9.7, "mean_absolute_difference_in_changes_between_members_as_percent_of_their_mean_size": 51.6}, "ωB97M-V against r²SCAN+rVV10": {"on_each_member's_sign": {"agree": 4, "disagree": 0}, "on_each_pair's_order": {"agree": 4, "disagree": 0, "too_close_to_tell": 2}, "mean_difference": 0.1, "mean_absolute_difference_as_percent_of_the_mean_size": 9.4, "mean_absolute_difference_in_changes_between_members_as_percent_of_their_mean_size": 20.6}, "RPBE against r²SCAN+rVV10": {"on_each_member's_sign": {"agree": 4, "disagree": 0}, "on_each_pair's_order": {"agree": 4, "disagree": 0, "too_close_to_tell": 2}, "mean_difference": 0.41, "mean_absolute_difference_as_percent_of_the_mean_size": 48.6, "mean_absolute_difference_in_changes_between_members_as_percent_of_their_mean_size": 206.3}}}, {"quantity": "the reaction energy, in eV", "methods_and_checks": ["Plane-wave PAW DFT on slabs in the DFT code, with no zero-point terms. A learned potential proposed the structures, r²SCAN+rVV10 converged them, and any other method is a single point on those. This sort of step missed our check against measurements. Against 4 measured apparent activation energies, of silanes with silica's OH and of water with Al–CH₃, with zero-point terms added, r²SCAN+rVV10 was off by 0.27 eV on average (31% of their mean size), and too low in 2. On the same structures the error was 0.26 eV (30%) in HSE06-D3(BJ), 0.28 eV (33%) in rev-vdW-DF2, 0.48 eV (56%) in RPBE. Of 5 differences over 0.3 eV between those cases, r²SCAN+rVV10 had the right sign in 3, and was off by 0.45 eV (55%) on average. One reference was measured in supercritical CO₂, and one is our slope through two measured rates. No barrier of a metal precursor, or on a nitride, was checked. As a rough test of energies, one molecule's ligand exchanges in r²SCAN+rVV10 released this share of a whole cycle's measured heat, which includes the film's condensation: 72% for Al₂O₃. RPBE has no dispersion term, so can put a state that dispersion binds, as it does a large adsorbed molecule, far too high. The methods' agreement is therefore also counted without it."], "members": [{"member": "amorphous InGaZnO₄ with 6.9 OH per nm²", "note": "It lies at whichever site of one amorphous patch its own search chose, so a difference from another member can be that of their sites.", "r²SCAN+rVV10": 0.54, "HSE06-D3(BJ)": 0.21, "rev-vdW-DF2": 0.24, "RPBE": -0.44, "ωB97M-V": 0.42}, {"member": "amorphous SiO₂ with 4.1 OH per nm²", "note": "In RPBE another of its products lies lower. Its first exchange was kept to paired silanols, and so may be at another site than that exchange's own record has. It lies at whichever site of one amorphous patch its own search chose, so a difference from another member can be that of their sites.", "r²SCAN+rVV10": 0.72, "HSE06-D3(BJ)": 0.75, "rev-vdW-DF2": 0.7, "RPBE": 0.9, "ωB97M-V": 0.69}, {"member": "hydroxylated α-Al₂O₃(0001), with 15.3 bridging OH per nm²", "r²SCAN+rVV10": 0.42, "HSE06-D3(BJ)": 0.35, "rev-vdW-DF2": 0.39, "RPBE": 0.41, "ωB97M-V": 0.36}, {"member": "α-cristobalite SiO₂(101) with 4.9 single silanols per nm²", "r²SCAN+rVV10": 0.58, "HSE06-D3(BJ)": 0.49, "rev-vdW-DF2": 0.53, "RPBE": 0.6, "ωB97M-V": 0.53}], "agreement": {"margin": 0.03, "all methods but RPBE": {"on_each_member's_sign": {"agree": 4, "disagree": 0}, "on_each_pair's_order": {"agree": 5, "disagree": 1}}, "all methods": {"on_each_member's_sign": {"agree": 3, "disagree": 1}, "on_each_pair's_order": {"agree": 5, "disagree": 1}}, "HSE06-D3(BJ) against r²SCAN+rVV10": {"on_each_member's_sign": {"agree": 4, "disagree": 0}, "on_each_pair's_order": {"agree": 5, "disagree": 1}, "mean_difference": -0.115, "mean_absolute_difference_as_percent_of_the_mean_size": 23.0, "mean_absolute_difference_in_changes_between_members_as_percent_of_their_mean_size": 117.0}, "rev-vdW-DF2 against r²SCAN+rVV10": {"on_each_member's_sign": {"agree": 4, "disagree": 0}, "on_each_pair's_order": {"agree": 5, "disagree": 1}, "mean_difference": -0.1, "mean_absolute_difference_as_percent_of_the_mean_size": 17.7, "mean_absolute_difference_in_changes_between_members_as_percent_of_their_mean_size": 91.5}, "ωB97M-V against r²SCAN+rVV10": {"on_each_member's_sign": {"agree": 4, "disagree": 0}, "on_each_pair's_order": {"agree": 6, "disagree": 0}, "mean_difference": -0.065, "mean_absolute_difference_as_percent_of_the_mean_size": 11.5, "mean_absolute_difference_in_changes_between_members_as_percent_of_their_mean_size": 29.8}, "RPBE against r²SCAN+rVV10": {"on_each_member's_sign": {"agree": 3, "disagree": 1}, "on_each_pair's_order": {"agree": 5, "disagree": 1}, "mean_difference": -0.197, "mean_absolute_difference_as_percent_of_the_mean_size": 52.7, "mean_absolute_difference_in_changes_between_members_as_percent_of_their_mean_size": 373.4}}}]}